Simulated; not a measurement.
{"formula": "ZrTiAu4", "space_group": "P4/mmm", "property": "orbital make-up of the electronic states", "method": {"name": "r²SCAN, with Löwdin's projections of the states", "program": "our DFT code", "known_error": "In our tests on 61 crystals, our DFT code and VASP agreed within 0.05 eV on a centre and 1 point on a share nine times in ten, but another choice of orbitals often changes a share by 10 to 60% of itself, and typically moves a centre by 0.1 eV, or by 0.3 for an early metal's d and 0.7 for a metal's p."}, "notes": ["Our DFT code projects the states on free atoms' orbitals, made orthogonal by Löwdin's method, and our own script averages over energy, so counts and shares are approximate.", "A shell's centre is the mean energy of the middle 80% of its filled states, over all its element's atoms, and its marks are the means around their 10% and 90% points. Its count includes its share of the bonds, so a formally empty shell has one too.", "Energies are from the Fermi level, and states are counted down to −12 eV, or −17 for Zr 4d and Ti 3d. A shell may have gaps between its marks, so its centre is a mean and needn't be a level. Weight in a distant band can pull a mark far out, and the centre too.", "Densities of states are of both spins, and are converged to about 5%, except beside narrow peaks and in dips. Those at the Fermi level are averaged over about 0.1 eV, so beside a steep edge they take in its tail.", "The rest of the states lies in shells that aren't named, such as most elements' outer s, or in no orbital, as between the atoms. Most metals' empty p shells aren't projected on, so their neighbours' counts and shares take in part of that weight.", "These states are calculated without spin–orbit coupling, which would split Au 5d.", "The remaining notes are on the crystal's structure and ground state.", "r²SCAN can give a metal moments that are too large, or that the real one lacks, and can choose the wrong order."], "structure": {"cell": {"a": 3.511, "c": 8.697}, "sites": [["Zr", "1a", 0, 0, 0], ["Ti", "1d", 0.5, 0.5, 0.5], ["Au", "2g", 0, 0, 0.3393], ["Au", "2h", 0.5, 0.5, 0.1734]], "relaxed_in": "r²SCAN", "starting_structure": "a calculated one from the Alexandria database"}, "values": {"filled_shells": {"Zr 4d": {"electrons_per_atom": 3.2, "centre_eV": -3.04, "lower_mark_eV": -6.8, "upper_mark_eV": -0.4}, "Ti 3d": {"electrons_per_atom": 2.9, "centre_eV": -2.07, "lower_mark_eV": -6.1, "upper_mark_eV": -0.3}, "Au 5d": {"electrons_per_atom": 9.6, "centre_eV": -5.35, "lower_mark_eV": -6.8, "upper_mark_eV": -3.7}}, "states_at_the_fermi_level_per_eV_per_atom": 0.35, "mean_states_per_eV_per_atom_in_ranges_from_the_fermi_level": {"−1.5 to 0 eV": 0.44, "−0.3 to 0 eV": 0.38, "0 to 0.3 eV": 0.41, "0 to 1.5 eV": 0.99}, "shares_at_the_fermi_level_percent": {"Ti 3d": 50, "Zr 4d": 27, "Au 5d": 8, "the rest": 15}, "states_at_the_fermi_level_per_eV_per_atom_of_its_element": {"Zr 4d": 0.57, "Ti 3d": 1.04, "Au 5d": 0.041}}, "ground_state": {"method": "r²SCAN", "program": "our DFT code", "energy_above_hull_meV_per_atom": 12, "magnetic_order": "ferromagnetic"}, "notes_on_the_results": {"notes": ["Within 1.5 eV of the Fermi level the density of states, per eV and atom and averaged over about 0.1 eV, is highest (1.77) at +1.10 eV. It stays above half of that from +0.68 to +1.48 eV. Within 1.5 eV of the Fermi level it is lowest (0.34) at −0.05 eV."]}, "run_times": {"this_property": ["Our DFT code, r²SCAN single point with density of states (6 atoms, 400 k-points, 2,888-point k-mesh for the density of states, spin-polarised): 27 s on 16 vCPUs (AMD EPYC)."]}}